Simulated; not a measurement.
{"formula": "Na2ZrSe2S", "space_group": "C2/m", "property": "relaxed structure and formation energy", "method": {"name": "r²SCAN", "program": "dft", "known_error": "On compounds other than oxides and halides in our tests, it missed measured formation enthalpies by 0.06 eV per atom and volumes by 1.6% on average. Its competing phases and elements may have used any of our builds. Put on one zero, their energies agreed within 0.13 meV per atom in nine of ten, but about one magnetic run in fifty ended in another state."}, "notes": ["A learned potential took the relaxation's first steps, and DFT finished it. No distortion of lower symmetry was looked for, except any that an order of spins or orbitals brings, so the crystal may be unstable against one.", "The hull is built from a list of measured and predicted phases of these elements, in the same method. Most of those were relaxed by a learned potential and then loosely by DFT, which in a few left the potential's cell as it was.", "In our tests the cohesive energies of 22 transition metals missed by 0.4 eV per atom on average, and a compound carries its elements' errors in proportion.", "A label such as Na1 counts that element's sites, in the structure's order.", "Our list of phases has no other structure of this formula, so none was compared.", "The gap in r²SCAN is typically 20 to 30% too narrow, by our tests."], "structure": {"cell": {"a": 6.894, "b": 11.825, "c": 7.125, "beta": 108.82}, "sites": [["Na", "2a", 0, 0, 0], ["Na", "2d", 0, 0.5, 0.5], ["Na", "4g", 0, 0.3478, 0], ["Zr", "4h", 0, 0.162, 0.5], ["Se", "8j", 0.2443, 0.1799, 0.2712], ["S", "4i", 0.2084, 0, 0.7167]], "relaxed_in": "r²SCAN", "before_relaxation": {"source": "a calculated one from the Open Quantum Materials Database", "space_group": "C2/m", "cell": {"a": 6.906, "b": 11.878, "c": 7.167, "beta": 108.72}, "sites": [["Na", "2a", 0, 0, 0], ["Na", "2d", 0, 0.5, 0.5], ["Na", "4g", 0, 0.3475, 0], ["Zr", "4h", 0, 0.1614, 0.5], ["Se", "8j", 0.2451, 0.1799, 0.2707], ["S", "4i", 0.2095, 0, 0.7173]]}}, "values": {"formation_energy_eV_per_atom": -1.601, "energy_above_hull_meV_per_atom": 4, "cohesive_energy_eV_per_atom": 4.24, "band_gap_eV": 1.72, "gap_is_direct": true, "least_direct_gap_eV": 1.72, "density_g_per_cm3": 3.95, "volume_Å3_per_atom": 22.91, "magnetic_order": "none", "dimensions_of_bonding": 3, "is_polar": false, "nearest_neighbours_Å": {"Zr–S": 2.59, "Zr–Se": 2.7, "Na–S": 2.83, "Na–Se": 2.9}, "neighbours": {"Na1": "2 S at 2.83 Å and 4 Se at 3.00 Å [NaS₂Se₄ octahedron, angles 81 to 99°]", "Na2": "2 S at 2.90 Å and 4 Se at 2.90 Å [NaS₂Se₄ octahedron, angles 84 to 96°]", "Na3": "4 Se (2 at 2.90 and 2 at 3.02 Å) and 2 S at 2.96 Å [NaSe₄S₂ octahedron, angles 80 to 105°]", "Zr": "2 S at 2.59 Å and 4 Se (2 at 2.70 and 2 at 2.72 Å) [ZrS₂Se₄ octahedron, angles 84 to 95°]", "Se": "2 Zr at 2.70 and 2.72 Å and 4 Na (2 at 2.90, 1 at 3.00 and 1 at 3.02 Å)", "S": "2 Zr at 2.59 Å and 4 Na (1 at 2.83, 1 at 2.90 and 2 at 2.96 Å)"}, "shortest_distances_of_other_pairs_Å": {"Na–Na": 3.6, "Zr–Zr": 3.83, "Na–Zr": 3.94}, "lowest_mixture_of_other_formulas": [{"formula": "Na2ZrSe3", "space_group": "C2/m", "share_of_atoms": 0.667, "formation_energy_eV_per_atom": -1.549, "structure_is_from": "the Materials Project"}, {"formula": "Na2ZrS3", "space_group": "C2/m", "share_of_atoms": 0.333, "formation_energy_eV_per_atom": -1.718, "structure_is_from": "the Materials Project"}], "energy_above_that_mixture_meV_per_atom": 4}, "notes_on_the_results": {"notes": ["Through their 4 Se and 2 S, Na1 and Na3 each share edges with 8 Na and 4 Zr, and corners with 2 Na (Na–S/Se–Na 168 to 173°) and 4 Zr. Through its 4 Se and 2 S, Na2 shares edges with 6 Na and 6 Zr, and corners with 6 Na (Na–S/Se–Na 168 to 173°). Through its 4 Se and 2 S, Zr shares edges with 9 Na and 3 Zr, and corners with 6 Na.", "The formation energy is relative to bcc Na, ω-Zr (lower in r²SCAN than its usual form), trigonal Se and orthorhombic S₈.", "No moments survive from a start with parallel spins.", "The band gap is direct, at the zone-boundary point k = (0, 1, 0). The valence bands are as high at Γ, to within 0.01 eV. Here k is in the reciprocal axes of the conventional cell."]}, "run_times": {"relaxation_and_ground_state": ["The learned potential PET-MAD, first guess at the structure, which DFT may not use (12 atoms): 9 s on 4 vCPUs (AMD EPYC).", "r²SCAN single point, 2 runs (12 atoms): 17 s (32 k-points, spin-polarised) and 17 s (160 k-points) on 4 vCPUs (AMD EPYC).", "r²SCAN relaxation (12 atoms, 32 k-points, 4 steps): 15 s on 4 vCPUs (AMD EPYC).", "r²SCAN single point with band energies (12 atoms, 32 k-points, bands at 83 k-points): 10 s on 16 vCPUs (AMD EPYC).", "r²SCAN single point with band energies (12 atoms, 32 k-points, bands at 21 k-points): 14 s on 4 vCPUs (AMD EPYC).", "Together these used 7.5 vCPU-minutes."]}}